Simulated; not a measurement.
{"formula": "CaTi4O8", "space_group": "C2/m", "property": "relaxed structure and formation energy", "method": {"name": "r²SCAN+U (U = 1.4 eV on Ti)", "program": "dft", "known_error": "On oxides and halides with a U in our tests, it missed measured formation enthalpies by 0.03 eV per atom and volumes by 1% on average. Its competing phases and elements may have used any of our builds. Put on one zero, their energies agreed within 0.13 meV per atom in nine of ten, but about one magnetic run in fifty ended in another state."}, "notes": ["A learned potential took the relaxation's first steps, and DFT finished it. No distortion of lower symmetry was looked for, except any that an order of spins or orbitals brings, so the crystal may be unstable against one.", "The hull is built from a list of measured and predicted phases of these elements, in the same method. Most of those were relaxed by a learned potential and then loosely by DFT, which in a few left the potential's cell as it was.", "The energies of the metals with a U, and of O₂, F₂ and Cl₂, each have a shift that is fitted to measured formation enthalpies.", "A label such as Ti1 counts that element's sites, in the structure's order.", "The formation energy is relative to fcc Ca, Ti's fitted energy and O₂'s fitted energy.", "In our tests on six oxides and oxyhalides of Ti or V with one d electron, the gap in r²SCAN with a U was 0.1 to 0.7 eV too narrow in three, but about 0.8 too wide in the three whose measured gaps are only 0.1 to 0.2 eV.", "r²SCAN+U can choose the wrong magnetic order, or give one to a crystal that really has none.", "A U can give moments to a compound with one d electron that really has none, as it does the metal SrVO₃, and VO₂, whose ions really pair.", "With a U, an order of the d orbitals can distort a crystal far more than it really does."], "caution": "Some of these results are doubtful; see the notes after them.", "values": {"formation_energy_eV_per_atom": -3.217, "energy_above_hull_meV_per_atom": 94, "band_gap_eV": 0.61, "gap_is_direct": false, "least_direct_gap_eV": 0.7, "density_g_per_cm3": 3.45, "volume_Å3_per_atom": 13.3, "magnetic_order": "ferromagnetic", "kind_of_order_is_decided_in_this_method": false, "net_moment_μB_per_formula_unit": 2.0, "dimensions_of_bonding": 3, "is_polar": false, "nearest_neighbours_Å": {"Ti–O": 1.96, "Ca–O": 2.4}, "neighbours": {"Ca": "6 O (4 at 2.40 and 2 at 2.41 Å)", "Ti1": "6 O (2 at 1.99 and 4 at 2.05 Å) [TiO₆ octahedron, angles 81 to 99°]", "Ti2": "6 O (4 at 2.06 and 2 at 2.11 Å) [TiO₆ octahedron, angles 82 to 98°]", "Ti3": "6 O (2 at 1.96, 2 at 1.97 and 2 at 1.99 Å) [TiO₆ octahedron, angles 82 to 98°]", "O1": "3 Ti (2 at 1.97 and 1 at 1.99 Å)", "O2 and O3": "3 Ti at 1.96 to 2.11 Å and 1 Ca at 2.40 to 2.41 Å"}, "shortest_distances_of_other_pairs_Å": {"Ti–Ti": 2.98, "Ca–Ti": 3.26}, "lowest_mixture_of_other_formulas": [{"formula": "Ti3O5", "space_group": "Cmc2_1", "share_of_atoms": 0.615, "formation_energy_eV_per_atom": -3.22, "structure_is_from": "our own calculations"}, {"formula": "CaTiO3", "space_group": "Pnma", "share_of_atoms": 0.385, "formation_energy_eV_per_atom": -3.455, "structure_is_from": "the Materials Project"}], "energy_above_that_mixture_meV_per_atom": 94}, "structure": {"cell": {"a": 10.417, "b": 5.969, "c": 6.511, "beta": 121.31}, "sites": [["Ca", "2a", 0, 0, 0], ["Ti", "2c", 0, 0, 0.5], ["Ti", "2d", 0, 0.5, 0.5], ["Ti", "4f", 0.25, 0.25, 0.5], ["O", "4i", 0.2237, 0, 0.673], ["O", "4i", 0.2629, 0, 0.3102], ["O", "8j", 0.0298, 0.2493, 0.3112]], "relaxed_in": "r²SCAN+U (U = 1.4 eV on Ti)", "before_relaxation": {"source": "a calculated one from the Materials Project", "space_group": "R-3m", "cell": {"a": 5.94, "c": 17.054}, "sites": [["Ca", "3a", 0, 0, 0], ["Ti", "3b", 0, 0, 0.5], ["Ti", "9d", 0.5, 0, 0.5], ["O", "6c", 0, 0, 0.2248], ["O", "18h", 0.1628, 0.8372, 0.1024]]}}, "notes_on_the_results": {"notes": ["The crystal's relaxation began in space group R-3m with 13 atoms in the primitive cell, and didn't keep that symmetry.", "Through its 6 O, Ca shares edges with 6 Ti, and corners with 6 Ti. Through their 6 O, Ti1 and Ti3 each share edges with 2 Ca and 6 Ti. Through its 6 O, Ti2 shares edges with 6 Ti, and corners with 6 Ca.", "The Ti₃O₅ in the mixture lies 24 meV per atom below a measured form, which is in space group C2/m (COD 2310725).", "Another structure of this formula, one from the Materials Project in space group R-3m, lies 8 meV per atom above the crystal.", "The magnetic order is undecided, since the lowest states are too close to rank with confidence.", "Occupations of the d shells' natural orbitals, out of 1 for each spin, with U = 1.4 eV on Ti: Ti2, majority 0.87, 0.24, 0.23, 0.17, 0.09 and minority 0.22, 0.20, 0.10, 0.09, 0.08; Ti1, majority 0.85, 0.27, 0.23, 0.13, 0.12 and minority 0.24, 0.22, 0.12, 0.11, 0.09; Ti3, majority 0.31, 0.30, 0.24, 0.16 × 2 and minority 0.30, 0.29, 0.16, 0.15, 0.14.", "The electrons with a U may settle in several states, and this is the lowest that a search found in this cell. The orbitals with a U have less symmetry than the starting structure, and the atoms were free to follow.", "The band gap runs from the top of the valence bands at the zone-boundary point k = (0.5, 0.5, −0.5) in the majority spin to the bottom of the conduction bands at Γ in the other. The least direct gap within one spin lies at the zone-boundary point k = (1, 0, −0.5). Here k is in the reciprocal axes of the conventional cell."]}, "run_times": {"relaxation_and_ground_state": ["The learned potential PET-MAD, first guess at the structure, which DFT may not use (13 atoms): 11 s on 4 vCPUs (AMD EPYC).", "r²SCAN+U single point, 20 runs: from 6 s (13 atoms, 100 k-points, light settings) to 22 s (13 atoms, 245 k-points, spin-polarised) on 4 vCPUs (AMD EPYC), summing to 5.2 min.", "r²SCAN+U single point, 18 runs (spin-polarised): from 9 s (13 atoms, 128 k-points, light settings) to 56 s (26 atoms, 280 k-points) on 16 vCPUs (AMD EPYC), summing to 6.0 min.", "r²SCAN+U search for the lowest filling of the orbitals, 3 runs (13 atoms, 16 k-points, spin-polarised, light settings): 13 s to 1.7 min each on 4 vCPUs (AMD EPYC), summing to 2.8 min.", "r²SCAN+U relaxation, 5 runs (spin-polarised): from 8 s (13 atoms, 100 k-points, 8 steps) to 77 s (26 atoms, 60 k-points, 11 steps) on 16 vCPUs (AMD EPYC), summing to 3.5 min.", "r²SCAN+U single point, 3 runs (spin-polarised, light settings): from 22 s to 49 s (both of those: 13 atoms, 100 k-points) on 4 vCPUs (AMD EPYC), summing to 1.7 min.", "r²SCAN+U single point, 2 runs (26 atoms, spin-polarised, light settings): 52 s (64 k-points) and 95 s (50 k-points) on 16 vCPUs (AMD EPYC).", "r²SCAN+U single point with band energies, 2 runs (13 atoms, 240 k-points, spin-polarised): 17 s (bands at 43 k-points) and 26 s (bands at 215 k-points) on 16 vCPUs (AMD EPYC).", "Together these used 4.0 vCPU-hours."]}}